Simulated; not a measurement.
{"material": "amorphous Sb₂₃Se₃₉Te₃₈", "nominal_atomic_percent": {"Sb": 23.0, "Se": 39.0, "Te": 38.0}, "how_its_cells_were_made": "A learned potential (a NEP) cooled 6 melts of about 100 atoms (starting temperature 1200 K) at 0.7 K/ps, under 0.3 GPa, and another, PET-MAD, annealed them. VASP, in r²SCAN+rVV10 without spin, then relaxed each glass's atoms and volume at 0 K. The melts were cooled under a load, which was chosen to bring six trial glasses near their measured densities. So fast a quench leaves more disorder than a real glass has, and the composition may really crystallise or unmix.", "cell": "Number 2 of 6. One cell's values scatter about the glass's.", "atoms_in_the_cell": {"Sb": 24, "Se": 40, "Te": 39}, "structure": {"method": "A learned potential's quench, last relaxed in r²SCAN+rVV10 by our DFT code.", "cubic_cell_side_angstrom": 15.057, "positions_angstrom": {"Sb": [[6.69, 7.84, 5.82], [9.65, 1.72, 7.41], [7.49, 12.0, 0.77], [5.85, 1.16, 6.39], [2.38, 14.0, 2.87], [7.31, 13.42, 8.42], [9.0, 6.61, 13.51], [3.44, 6.28, 4.83], [1.87, 9.91, 2.63], [2.31, 12.68, 9.75], [1.69, 7.46, 9.22], [5.34, 11.34, 4.01], [9.17, 2.94, 12.05], [8.97, 11.26, 3.97], [1.82, 11.7, 6.21], [12.28, 11.95, 5.92], [12.38, 4.16, 13.83], [11.61, 6.87, 1.39], [13.73, 11.26, 9.73], [5.9, 5.06, 11.65], [3.41, 1.17, 11.45], [14.86, 3.53, 1.45], [2.69, 6.84, 12.77], [1.0, 3.77, 10.38]], "Se": [[3.55, 8.45, 1.21], [5.1, 14.86, 8.53], [8.19, 7.13, 7.84], [2.32, 5.02, 8.56], [9.95, 11.33, 1.44], [12.18, 6.77, 13.84], [0.51, 13.31, 8.0], [8.95, 0.19, 9.73], [7.02, 9.68, 2.77], [3.75, 3.67, 5.09], [3.47, 11.89, 1.73], [0.96, 6.23, 5.68], [6.98, 13.36, 2.93], [10.76, 13.71, 4.53], [7.33, 2.97, 7.54], [7.85, 14.5, 6.11], [10.03, 12.07, 7.73], [0.44, 6.75, 11.44], [8.4, 5.05, 10.77], [5.95, 1.65, 10.76], [3.45, 10.99, 8.13], [4.57, 6.98, 7.08], [2.94, 3.63, 12.2], [6.32, 6.5, 13.81], [0.03, 4.05, 13.97], [1.96, 1.51, 9.3], [9.09, 7.49, 0.94], [0.81, 10.97, 11.1], [12.25, 3.52, 1.3], [11.67, 3.56, 10.99], [3.4, 13.64, 5.27], [3.77, 8.03, 10.74], [11.15, 9.85, 4.96], [3.23, 9.45, 4.79], [0.84, 0.57, 13.36], [9.4, 4.06, 14.38], [14.32, 9.92, 7.45], [6.33, 2.78, 12.87], [12.69, 9.27, 1.92], [5.94, 4.84, 1.82]], "Te": [[11.17, 8.31, 9.1], [13.52, 0.77, 2.69], [14.41, 12.04, 3.71], [6.93, 8.3, 9.74], [4.57, 0.65, 2.09], [10.66, 4.24, 8.66], [13.84, 12.34, 14.74], [6.2, 4.09, 4.37], [14.72, 7.59, 3.88], [0.35, 2.92, 5.39], [9.02, 4.45, 2.85], [3.48, 4.84, 1.38], [10.19, 0.55, 0.74], [13.54, 7.5, 7.79], [13.63, 3.36, 7.68], [4.8, 13.96, 14.03], [8.82, 9.9, 13.06], [3.09, 2.26, 0.39], [12.77, 0.8, 8.21], [14.86, 0.26, 5.05], [6.88, 10.62, 6.46], [12.09, 13.33, 2.33], [10.95, 13.55, 9.6], [14.49, 0.44, 11.1], [8.87, 10.25, 10.32], [8.45, 1.46, 2.71], [5.5, 12.29, 11.89], [10.54, 2.88, 4.54], [2.03, 13.48, 14.18], [2.77, 9.39, 14.02], [12.03, 12.39, 12.56], [14.32, 9.63, 15.03], [8.43, 14.29, 14.18], [5.97, 9.79, 13.08], [11.55, 5.34, 5.78], [12.66, 9.13, 11.26], [9.88, 6.88, 4.26], [0.19, 6.36, 1.43], [12.07, 0.13, 12.48]]}}, "density": {"method": "The volume that VASP's r²SCAN+rVV10 gave after the learned potential's quench.", "known_error": "It was about 4% under the measured density in 32 chalcogenide glasses and films.", "g_per_cm3": 5.38}, "thermal_conductivity": {"method": "Calculated by the harmonic theory of Allen and Feldman, in r²SCAN+rVV10 without spin, by our plane-wave PAW DFT code. That relaxed the cell's atoms again at its volume, to 0.003 eV/Å, and found its force constants by perturbation theory, at 300 eV and Γ. They were interpolated to 4×4×4 wavevectors. The long-ranged forces of the Born charges are left out in this cell, where the filled and empty levels at that k-point, which may be a defect's, lie within 0.5 eV, and the levels there are smeared by 0.05 eV. A mode's diffusivity sums its couplings to the others by the heat flux, and we gave that sum's delta function a Gaussian's standard deviation of 0.28 meV, which is four spacings of the lower half of the modes. The modes have Bose–Einstein statistics, and the structure is frozen at every temperature. Anharmonicity, the long free paths of sound waves, any electrons' heat and a film's interfaces are left out.", "known_error": "It usually reads low, and it failed its check on changes. For about 35 chalcogenide glasses and films at room temperature, it gave a median of about 0.75 of the measured value, and 0.6 to 1.15 for eight in ten. Most bulk selenides read about 0.7, as did Ge₂Sb₂Te₅, the best-measured film, while one laboratory's films and two Te-rich glasses mostly read high. It followed the changes among bulk Ge–Ga–Se glasses, but among like tellurides it did worse than assuming none. Other temperatures are unchecked, and many such glasses soften or crystallise below 600 K.", "at_300_k_w_per_m_k": 0.137, "along_x_y_and_z_at_300_k_w_per_m_k": [0.156, 0.129, 0.125], "by_temperature_w_per_m_k": {"100 K": 0.128, "150 K": 0.133, "200 K": 0.135, "250 K": 0.136, "300 K": 0.137, "400 K": 0.137, "500 K": 0.137, "600 K": 0.138}}, "run_times": ["r²SCAN+rVV10 relaxation, perturbation theory and Allen–Feldman sums in our DFT code (103 atoms): 3,360 s on 16 vCPUs (AMD EPYC)."]}